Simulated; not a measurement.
{"formula": "Zr3C2Sb", "space_group": "P6_3/mmc", "property": "orbital make-up of the electronic states", "method": {"name": "r²SCAN, with Löwdin's projections of the states", "program": "our DFT code", "known_error": "In our tests on 61 crystals, our DFT code and VASP agreed within 0.05 eV on a centre and 1 point on a share nine times in ten, but another choice of orbitals often changes a share by 10 to 60% of itself, and typically moves a centre by 0.1 eV, or by 0.3 for an early metal's d and 0.7 for a metal's p."}, "notes": ["Our DFT code projects the states on free atoms' orbitals, made orthogonal by Löwdin's method, and our own script averages over energy, so counts and shares are approximate.", "A shell's centre is the mean energy of the middle 80% of its filled states, over all its element's atoms, and its marks are the means around their 10% and 90% points. Its count includes its share of the bonds, so a formally empty shell has one too.", "Energies are from the Fermi level, and states are counted down to −17 eV. A shell may have gaps between its marks, so its centre is a mean and needn't be a level. Weight in a distant band can pull a mark far out, and the centre too.", "Densities of states are of both spins, and are converged to about 5%, except beside narrow peaks and in dips. Those at the Fermi level are averaged over about 0.1 eV, so beside a steep edge they take in its tail.", "The rest of the states lies in shells that aren't named, such as most elements' outer s, or in no orbital, as between the atoms. Most metals' empty p shells aren't projected on, so their neighbours' counts and shares take in part of that weight.", "These states are calculated without spin–orbit coupling, which would split Sb 5p."], "structure": {"cell": {"a": 3.41, "c": 19.455}, "sites": [["Zr", "2a", 0, 0, 0], ["Zr", "4f", "1/3", "2/3", 0.1313], ["C", "4f", "1/3", "2/3", 0.5717], ["Sb", "2b", 0, 0, 0.25]], "relaxed_in": "r²SCAN", "starting_structure": "a calculated one from the Open Quantum Materials Database"}, "values": {"filled_shells": {"Zr 4d": {"electrons_per_atom": 2.9, "centre_eV": null, "lower_mark_eV": null, "upper_mark_eV": -0.7}, "C 2p": {"electrons_per_atom": 3.3, "centre_eV": -3.25, "lower_mark_eV": -4.7, "upper_mark_eV": -2.4}, "Sb 5s": {"electrons_per_atom": 1.6, "centre_eV": -10.03, "lower_mark_eV": -11.8, "upper_mark_eV": -6.2}, "Sb 5p": {"electrons_per_atom": 3.5, "centre_eV": -3.56, "lower_mark_eV": null, "upper_mark_eV": -1.1}}, "states_at_the_fermi_level_per_eV_per_atom": 0.36, "mean_states_per_eV_per_atom_in_ranges_from_the_fermi_level": {"−1.5 to 0 eV": 0.25, "−0.3 to 0 eV": 0.4, "0 to 0.3 eV": 0.35, "0 to 1.5 eV": 0.42}, "shares_at_the_fermi_level_percent": {"Zr 4d": 60, "Sb 5p": 27, "C 2p": 8, "Sb 5s": 1, "the rest": 4}, "states_at_the_fermi_level_per_eV_per_atom_of_its_element": {"Zr 4d": 0.43, "C 2p": 0.084, "Sb 5s": 0.022, "Sb 5p": 0.59}}, "ground_state": {"method": "r²SCAN", "program": "our DFT code", "energy_above_hull_meV_per_atom": 0, "magnetic_order": "none"}, "notes_on_the_results": {"notes": ["Part of Zr 4d lies far down, among the s bands, which pull its lower mark down to −8.6 eV, and can pull its centre too, which comes out at −3.24 eV, so neither is given as a value.", "Part of Sb 5p lies far down, among the s bands, which pull its lower mark down to −6.3 eV, so that isn't given as a value.", "Within 1.5 eV of the Fermi level the density of states, per eV and atom and averaged over about 0.1 eV, is highest (0.60) at the upper end of that range. Within 1.5 eV of the Fermi level it is lowest (0.14) at −1.15 eV."]}, "run_times": {"this_property": ["Our DFT code, r²SCAN single point with density of states (12 atoms, 432 k-points, 1,936-point k-mesh for the density of states): 20 s on 16 vCPUs (Intel Xeon)."]}}